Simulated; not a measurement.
{"formula": "ScTaRh2", "space_group": "P4/mmm", "property": "relaxed structure and formation energy", "method": {"name": "r²SCAN", "program": "dft", "known_error": "On alloys and other crystals with few anions or none in our tests, it missed measured formation enthalpies by 0.05 eV per atom and volumes by 1.5% on average. Its competing phases and elements may have used any of our builds. Put on one zero, their energies agreed within 0.13 meV per atom in nine of ten, but about one magnetic run in fifty ended in another state."}, "notes": ["A learned potential took the relaxation's first steps, and DFT finished it. No distortion of lower symmetry was looked for, except any that an order of spins or orbitals brings, so the crystal may be unstable against one.", "The values with spin–orbit coupling rest on a further run, with no atom moved. All the others leave it out.", "The hull is built from a list of measured and predicted phases of these elements, in the same method. Most of those were relaxed by a learned potential and then loosely by DFT, which in a few left the potential's cell as it was.", "In our tests the cohesive energies of 22 transition metals missed by 0.4 eV per atom on average, and a compound carries its elements' errors in proportion.", "The states at the Fermi level are averaged over about 0.1 eV.", "The formation energy is relative to hcp Sc (ferromagnetic in r²SCAN, unlike the real metal; the moments lower that metal by about 40 meV per Sc atom), bcc Ta and fcc Rh.", "Our list of phases has no other structure of this formula, so none was compared."], "values": {"formation_energy_eV_per_atom": -0.71, "energy_above_hull_meV_per_atom": 90, "cohesive_energy_eV_per_atom": 6.43, "band_gap_eV": 0.0, "states_at_fermi_level_per_eV_per_atom": 0.83, "unenhanced_sommerfeld_coefficient_mJ_per_K2_per_mol_of_atoms": 1.95, "density_g_per_cm3": 11.13, "volume_Å3_per_atom": 16.11, "magnetic_order": "none", "formation_energy_with_spin_orbit_eV_per_atom": -0.71, "band_gap_with_spin_orbit_eV": 0.0, "states_at_fermi_level_with_spin_orbit_per_eV_per_atom": 0.84, "dimensions_of_bonding": 3, "is_polar": false, "nearest_neighbours_Å": {"Ta–Rh": 2.76, "Sc–Rh": 2.79}, "neighbours": {"Sc": "8 Rh at 2.79 Å, 4 Sc at 3.02 Å and 2 Ta at 3.53 Å", "Ta": "8 Rh at 2.76 Å, 4 Ta at 3.02 Å and 2 Sc at 3.53 Å", "Rh": "4 Ta at 2.76 Å, 4 Sc at 2.79 Å and 4 Rh at 3.02 Å [cuboctahedron]"}, "lowest_mixture_of_other_formulas": [{"formula": "ScRh", "space_group": "Pm-3m", "share_of_atoms": 0.5, "formation_energy_eV_per_atom": -1.075, "structure_is_from": "the Materials Project"}, {"formula": "TaRh2", "space_group": "I4_1/amd", "share_of_atoms": 0.3, "formation_energy_eV_per_atom": -0.633, "structure_is_from": "our own calculations"}, {"formula": "Ta3Rh", "space_group": "Pm-3n", "share_of_atoms": 0.2, "formation_energy_eV_per_atom": -0.364, "structure_is_by_analogy": true}], "energy_above_that_mixture_meV_per_atom": 90}, "structure": {"cell": {"a": 3.02, "c": 7.064}, "sites": [["Sc", "1a", 0, 0, 0], ["Ta", "1b", 0, 0, 0.5], ["Rh", "2h", 0.5, 0.5, 0.2534]], "relaxed_in": "r²SCAN", "before_relaxation": {"source": "a calculated one from the Alexandria database", "space_group": "P4/mmm", "cell": {"a": 3.046, "c": 7.083}, "sites": [["Sc", "1a", 0, 0, 0], ["Ta", "1b", 0, 0, 0.5], ["Rh", "2h", 0.5, 0.5, 0.2531]]}}, "notes_on_the_results": {"notes": ["No lower state came from starting with parallel or opposed spins."]}, "run_times": {"relaxation_and_ground_state": ["The learned potential PET-MAD, first guess at the structure, which DFT may not use (4 atoms): 15 s on 4 vCPUs (AMD EPYC).", "r²SCAN single point, 16 runs: from 4 s (4 atoms, 486 k-points, light settings) to 16 s (8 atoms, 256 k-points, spin-polarised, light settings) on 4 vCPUs (AMD EPYC), summing to 2.2 min.", "r²SCAN relaxation (4 atoms, 576 k-points, 5 steps): 7 s on 4 vCPUs (AMD EPYC).", "r²SCAN relaxation (4 atoms, 3,240 k-points, 6 steps): 16 s on 16 vCPUs (AMD EPYC).", "r²SCAN single point with band energies (4 atoms, 648 k-points, bands at 288 k-points): 10 s on 4 vCPUs (AMD EPYC).", "r²SCAN single point with density of states (4 atoms, 2,250 k-points): 13 s on 4 vCPUs (AMD EPYC).", "r²SCAN+SOC single point with density of states (4 atoms, 2,250 k-points): 13 s on 16 vCPUs (AMD EPYC).", "Together these used 19 vCPU-minutes."]}}